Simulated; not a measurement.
{"formula": "HfPt12In3", "space_group": "P4/mmm", "property": "plasma frequency and Fermi velocity", "method": {"name": "r²SCAN", "program": "The DFT code and BoltzTraP2 26.3.1", "known_error": "In our tests on 28 metals, its plasma frequencies missed the measured ones by 13% in the median and were mostly too high, most of all in the magnets Fe and FeSn, at 1.7 and 2.6 times the measured."}, "notes": ["BoltzTraP2 interpolated the bands from 540 irreducible k-points. The sums over the Fermi surface are at 300 K, without spin–orbit coupling. The plasma frequency is Drude's, unscreened. All electrons are taken to have one mean free path λ, which isn't calculated. Correlations that make electrons heavier are left out."], "structure": {"cell": {"a": 4.013, "c": 16.038}, "sites": [["Hf", "1a", 0, 0, 0], ["Pt", "1c", 0.5, 0.5, 0], ["Pt", "1d", 0.5, 0.5, 0.5], ["Pt", "2h", 0.5, 0.5, 0.2489], ["Pt", "4i", 0, 0.5, 0.1223], ["Pt", "4i", 0, 0.5, 0.3751], ["In", "1b", 0, 0, 0.5], ["In", "2g", 0, 0, 0.2515]], "relaxed_in": "r²SCAN", "starting_structure": "a calculated one from the Alexandria database"}, "values": {"plasma_frequency_eV": 3.48, "rms_fermi_velocity_1e5_m_per_s": 3.36, "resistivity_times_mean_free_path_1e-16_ohm_m2": 15.0, "lowest_plasma_frequency_eV": 3.02, "highest_plasma_frequency_eV": 3.69, "resistivity_times_mean_free_path_along_best_axis_1e-16_ohm_m2": 13.2, "resistivity_times_mean_free_path_along_worst_axis_1e-16_ohm_m2": 20.6}, "ground_state": {"method": "r²SCAN", "program": "dft", "energy_above_hull_meV_per_atom": 0, "magnetic_order": "none"}, "notes_on_the_results": {"notes": ["The plasma frequency is 3.69 eV in the ab plane and 3.02 along c, with a root mean square of 3.48. On their own k-mesh, these sums have 0.66 states per eV and atom at the Fermi level.", "The resistivity times λ is 13.2 × 10⁻¹⁶ Ω m² in the ab plane and 20.6 along c, with a harmonic mean of 15.0."]}, "run_times": {"this_property": ["r²SCAN single point with band energies, 7 runs (16 atoms, 196 k-points): from 12 s (bands at 40 k-points) to 44 s (bands at 320 k-points) on 16 vCPUs (AMD EPYC), summing to 3.6 min.", "BoltzTraP2, band interpolation and Boltzmann transport, 4 runs (16 atoms, 12 bands): from 3 s (40 irreducible k-points) to 6 s (540 irreducible k-points) on 4 vCPUs (AMD EPYC), summing to 16 s.", "Together these used 59 vCPU-minutes."]}}